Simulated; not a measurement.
{"formula": "Sc4SeS5", "space_group": "C2/m", "property": "spin–orbit splittings at the band edges", "method": {"name": "r²SCAN with spin–orbit coupling", "program": "dft", "known_error": "In our tests on 11 semiconductors with no atom heavier than tellurium, r²SCAN's split-off energies were typically 5% under the measured ones (in Carrier and Wei, arXiv:cond-mat/0403409), while its gaps are usually too narrow, and its spin splittings have had only one test against measurement (Sakano et al., arXiv:1205.3005)."}, "notes": ["The bands, and so the gap, were made self-consistent with spin–orbit coupling, with no atom moved.", "The crystal has an inversion, which with time reversal keeps every level twofold, so no band's spins are split.", "Coordinates of k are in the reciprocal axes of the conventional cell."], "caution": "The crystal's structure or ground state is in some doubt; see the notes after the results.", "values": {"r²SCAN_gap_without_the_coupling_eV": 0.44, "r²SCAN_gap_with_the_coupling_eV": 0.41, "valence_top_at": "Γ", "conduction_bottom_at": "near k = (0.83, 0, 0)", "valence_split_off_energy_eV": 0.14, "valence_spin_splitting_meV": 0, "valence_spin_splitting_coefficient_α_eV_Å": 0, "conduction_spin_splitting_meV": 0, "conduction_spin_splitting_coefficient_α_eV_Å": 0}, "structure": {"cell": {"a": 16.132, "b": 3.732, "c": 7.65, "beta": 105.49}, "sites": [["Sc", "4i", 0.1809, 0, 0.1175], ["Sc", "4i", 0.495, 0, 0.7297], ["Se", "2a", 0, 0, 0], ["S", "2c", 0, 0, 0.5], ["S", "4i", 0.3386, 0, 0.1343], ["S", "4i", 0.3379, 0, 0.674]], "relaxed_in": "r²SCAN", "starting_structure": "a calculated one from the Alexandria database"}, "ground_state": {"method": "r²SCAN", "program": "dft", "energy_above_hull_meV_per_atom": 95, "magnetic_order": "none"}, "notes_on_the_results": {"notes": ["Without the coupling, the valence edge at Γ has three levels within 219 meV. With it, the second pair of levels there lies 76 meV lower than the first, and the third 276 meV lower. That fits one threefold level which the crystal field has split, with a split-off energy of 143 meV, though the levels' orbitals weren't examined.", "Without the coupling, the conduction edge isn't a threefold level that lies clear of the other bands, so it gets no split-off energy.", "The remaining notes are on the crystal's structure and ground state.", "In r²SCAN, a gap as narrow as this crystal's is often half the real one, or less."]}, "run_times": {"this_property": ["r²SCAN+SOC single point with band energies (10 atoms, 80 k-points, with a search for the band edges over many further k-points): 15 s on 16 vCPUs (AMD EPYC)."]}}